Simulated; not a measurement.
{"formula": "Sn6NbOF15", "space_group": "Cc", "property": "refractive index and optical absorption", "method": {"name": "r²SCAN by independent particles, moved to HSE06's gap, without excitons, local fields, phonons or spin–orbit coupling", "program": "dft", "known_error": "In our tests on 54 crystals with direct gaps over 1.2 eV, it missed the refractive index measured below the gap by 3% on average, while Abbe numbers were about a quarter too high, and absorption near the edge was often only half the measured."}, "notes": ["The onsets share the error of HSE06's gap. In our tests on 25 oxides of early transition metals to which it gave 2 to 4 eV, HSE06 missed the measured gap, mostly an edge of absorption, by 0.4 eV on average, and was usually too wide.", "Coordinates of k are in the reciprocal axes of the conventional cell.", "The remaining notes are on the crystal's structure and ground state.", "In a wide-gap oxide of Ti, V, Nb, Ta, Mo or W, the gap in r²SCAN is typically 0 to 15% below the measured edge of absorption, by our tests."], "structure": {"cell": {"a": 18.795, "b": 7.967, "c": 10.868, "beta": 91.12}, "sites": [["Sn", "4a", 0, 0.0778, 0], ["Sn", "4a", 0.0581, 0.4108, 0.3463], ["Sn", "4a", 0.1311, 0.1836, 0.7263], ["Sn", "4a", 0.2818, 0.1812, 0.4031], ["Sn", "4a", 0.3546, 0.4113, 0.7801], ["Sn", "4a", 0.4128, 0.0785, 0.1279], ["Nb", "4a", 0.2019, 0.3295, 0.0522], ["O", "4a", 0.15, 0.3383, 0.9139], ["F", "4a", 0.0415, 0.3489, 0.7579], ["F", "4a", 0.0558, 0.1318, 0.5724], ["F", "4a", 0.0721, 0.0242, 0.8363], ["F", "4a", 0.1474, 0.4978, 0.6356], ["F", "4a", 0.1473, 0.163, 0.1378], ["F", "4a", 0.265, 0.3364, 0.2154], ["F", "4a", 0.2674, 0.1579, 0.0006], ["F", "4a", 0.2704, 0.499, 0.5068], ["F", "4a", 0.34, 0.0224, 0.2929], ["F", "4a", 0.3572, 0.1324, 0.5544], ["F", "4a", 0.3699, 0.3478, 0.3677], ["F", "4a", 0.4235, 0.495, 0.1529], ["F", "4a", 0.4452, 0.3796, 0.9035], ["F", "4a", 0.4666, 0.1217, 0.7246], ["F", "4a", 0.4902, -0.004, 0.9764]], "relaxed_in": "r²SCAN", "starting_structure": "a calculated one from the Materials Project"}, "values": {"refractive_index_at_long_wavelengths": 1.76, "electronic_permittivity": 3.1, "refractive_index_at_589_nm": 1.8, "refractive_index_at_589_nm_by_polarisation": {"along b": 1.76, "at 23° from a": 1.78, "at 24° from c": 1.87}, "birefringence_at_long_wavelengths": 0.087, "birefringence_at_589_nm": 0.102, "abbe_number": 24, "onset_of_direct_absorption_at_1_per_μm_eV": 4.0, "onset_above_band_gap_eV": 0.05, "onset_of_direct_absorption_at_10_per_μm_eV": 4.7, "direct_absorption_at_589_nm_per_μm": 0, "efficiency_of_an_ideal_solar_cell_0.5_μm_thick_by_direct_absorption_percent": 0.0}, "ground_state": {"method": "r²SCAN", "program": "dft", "energy_above_hull_meV_per_atom": 0, "magnetic_order": "none"}, "notes_on_the_results": {"notes": ["Every transition is moved up by 0.82 eV, which makes the least direct gap 3.95 eV, as in HSE06. That is also its band gap.", "The transition across r²SCAN's least direct gap, at a point near k = (1, 0.41, 0), is forbidden or nearly so: its Kane energy 2|p|²/m is under 0.01 eV. The first transition at that point whose mean Kane energy is 1 eV or more lies 2.08 eV higher.", "Some polarisation reaches 1 per μm at 3.97 eV, and at 4.46 eV all of them do, a spread of 0.50 eV. The first polarisation lies at 17° from c and the last at 11° from a, 83° apart.", "Up to 11 eV, the mean ε₂, smoothed by 0.1 eV, has peaks of 1.1 at 4.9 eV, 5.1 at 6.4 eV and 4.6 at 7.0 eV."]}, "run_times": {"this_property": ["HSE06 single point with band energies (46 atoms, 9 k-points, bands at 6 k-points): 64 s on 32 vCPUs (AMD EPYC).", "r²SCAN single point with independent-particle optics (46 atoms, 24 k-points, 12-point k-mesh for the optics, 379 bands, k·p interpolation between the k-points): 81 s on 16 vCPUs (AMD EPYC).", "r²SCAN single point with independent-particle optics (46 atoms, 24 k-points, 1 k-point for the optics, 88 empty bands): 64 s on 16 vCPUs (AMD EPYC).", "Together these used 73 vCPU-minutes."]}}